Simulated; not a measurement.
{"formula": "CuAg2Zn4", "space_group": "C2/m", "property": "optical response and colour of a metal", "method": {"name": "r²SCAN", "program": "dft", "known_error": "In our tests on 21 metals, its reflectance near 633 nm missed the measured one by 4 percentage points in the median, but by 19 to 28 in copper, TiN and AuAl₂, and in an earlier test by 38 in VN."}, "notes": ["The spectrum is that of independent particles, without local fields or spin–orbit coupling. The free electrons' damping isn't calculated, but taken as 0.1 eV. The transitions between bands are smeared by 0.1 eV, and their lifetimes, which would smooth peaks and dips, are left out.", "A reflectance is a flat surface's at normal incidence, and the colour is that of its mirror reflection in daylight. They and ε are means over polarisations. The film is free-standing and has that mean ε, and the sunlight is AM1.5G. The sphere is far smaller than the wavelength, and a value for a range is a mean over photon energy.", "r²SCAN puts the filled d bands of Ag too high, so any transitions from them begin too low, in a true metal by some tenths of an eV.", "The lowest plasmon is taken as the first energy at which ε₁ rises through zero with an ε₂ under 2, or under 5 if that zero is sharp. The strongest peak of energy loss can lie far higher. Over 8 eV ε₁ often grazes zero, so the plasmon can be many eV wide, and another zero could have counted. Its energy hasn't been tested against measurement."], "structure": {"cell": {"a": 13.392, "b": 2.752, "c": 6.37, "beta": 116.17}, "sites": [["Cu", "2a", 0, 0, 0], ["Ag", "4i", 0.2232, 0, 0.1894], ["Zn", "4i", 0.0872, 0, 0.7185], ["Zn", "4i", 0.4002, 0, 0.6308]], "relaxed_in": "r²SCAN", "starting_structure": "a calculated one from the Alexandria database"}, "values": {"unscreened_plasma_energy_of_free_electrons_eV": 7.34, "least_unscreened_plasma_energy_over_polarisations_eV": 6.49, "polarisation_of_plasmon_and_onset": "in the direction in which the crystal conducts best", "lowest_plasmon_eV": 10.58, "interband_onset_eV": null, "reflectance_percent": {"450 nm": 72, "550 nm": 80, "633 nm": 81, "650 nm": 81}, "permittivity_at_633_nm": {"ε1": -26, "ε2": 19}, "interband_ε2": {"0.5 eV": 78, "0.75 eV": 70, "1 eV": 48, "1.25 eV": 38, "1.5 eV": 30, "2 eV": 17, "3 eV": 8.4, "5 eV": 3.2}, "plasmonic_quality_−ε1/ε2_at_633_nm": 1.4, "colour_CIELAB": {"L*": 92, "a*": -2, "b*": 6, "C*": 6}, "sunlight_absorbed_by_an_opaque_piece_percent": 20, "daylight_through_a_10_nm_film_percent": 21, "width_of_hyperbolic_range_eV": 0.0, "absorption_of_a_small_sphere_in_water_um2_per_um3": {"400 to 700 nm": 12, "700 to 1350 nm": 2.3}, "mean_interband_ε2_from_800_to_2500_nm": 51}, "ground_state": {"method": "r²SCAN", "program": "dft", "energy_above_hull_meV_per_atom": 98, "magnetic_order": "none"}, "notes_on_the_results": {"notes": ["The free electrons' plasma energy is 7.34 eV (7.7 at 6° from c, 7.7 along b and 6.5 nearly perpendicular to the bc plane). The plasmon is given for light polarised in the direction in which the crystal conducts best. With the transitions between bands, the lowest plasmon lies at 10.58 eV, where that polarisation's ε₁ rises through zero and ε₂, with the free electrons' part, is 1.3.", "For light polarised in the direction in which the crystal conducts best, the ε₂ of the transitions between bands is already over 1 at 0.3 eV, the lowest energy that is looked at, so no onset is given. A clear window, in which it stays under 1 just above the plasmon, is looked for only where the plasmon lies under 5 eV.", "At 633 nm, depending on the polarisation, the reflectance runs from 77 to 85%, a contrast of 9 points by the unrounded values.", "The absorption of a small sphere of it in water has no strong, clear peak between 0.5 and 5 eV, but rises to 164 μm² per μm³ by 5 eV. The sphere's plasmon needs ε₁ near −3.5 and a small ε₂."]}, "run_times": {"this_property": ["r²SCAN single point with independent-particle optics (7 atoms, 648 k-points, 324-point k-mesh for the optics, 87 bands, k·p interpolation between the k-points): 2.4 min on 4 vCPUs (Intel Xeon)."]}}